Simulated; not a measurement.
{"formula": "Sr3Ag2Si4", "space_group": "C2/m", "property": "relaxed structure and formation energy", "method": {"name": "r²SCAN", "program": "dft", "known_error": "On alloys and other crystals with few anions or none in our tests, it missed measured formation enthalpies by 0.05 eV per atom and volumes by 1.5% on average. Its competing phases and elements may have used any of our builds. Put on one zero, their energies agreed within 0.13 meV per atom in nine of ten, but about one magnetic run in fifty ended in another state."}, "notes": ["A learned potential took the relaxation's first steps, and DFT finished it. No distortion of lower symmetry was looked for, except any that an order of spins or orbitals brings, so the crystal may be unstable against one.", "The hull is built from a list of measured and predicted phases of these elements, in the same method. Most of those were relaxed by a learned potential and then loosely by DFT, which in a few left the potential's cell as it was.", "In our tests the cohesive energies of 22 transition metals missed by 0.4 eV per atom on average, and a compound carries its elements' errors in proportion.", "The states at the Fermi level are averaged over about 0.1 eV.", "A label such as Sr1 counts that element's sites, in the structure's order.", "The formation energy is relative to fcc Sr (ferromagnetic in r²SCAN, unlike the real metal; the moments lower that metal by about 8 meV per Sr atom), fcc Ag and diamond Si.", "Our list of phases has no other structure of this formula, so none was compared."], "values": {"formation_energy_eV_per_atom": -0.452, "energy_above_hull_meV_per_atom": 53, "cohesive_energy_eV_per_atom": 3.76, "band_gap_eV": 0.0, "states_at_fermi_level_per_eV_per_atom": 0.41, "unenhanced_sommerfeld_coefficient_mJ_per_K2_per_mol_of_atoms": 0.97, "density_g_per_cm3": 4.47, "volume_Å3_per_atom": 24.4, "magnetic_order": "none", "dimensions_of_bonding": 3, "is_polar": false, "nearest_neighbours_Å": {"Si–Si": 2.31, "Ag–Si": 2.49, "Sr–Si": 3.32}, "neighbours": {"Sr1": "8 Si (4 at 3.36, 2 at 3.44 and 2 at 3.49 Å) and 4 Ag at 3.36 Å", "Sr2": "8 Si at 3.32 to 3.52 Å and 4 Ag (2 at 3.38, 1 at 3.41 and 1 at 3.43 Å)", "Ag": "3 Si (2 at 2.49 and 1 at 2.50 Å) and 6 Sr at 3.36 to 3.43 Å", "Si1": "1 Si at 2.31 Å, 2 Ag at 2.49 Å and 6 Sr at 3.32 to 3.52 Å", "Si2": "2 Si at 2.45 Å, 1 Ag at 2.50 Å and 6 Sr (4 at 3.36, 1 at 3.41 and 1 at 3.44 Å)"}, "lowest_mixture_of_other_formulas": [{"formula": "Sr2AgSi3", "space_group": "Fmmm", "share_of_atoms": 0.889, "formation_energy_eV_per_atom": -0.532, "structure_is_by_analogy": true}, {"formula": "SrAg2", "space_group": "Imma", "share_of_atoms": 0.111, "formation_energy_eV_per_atom": -0.287, "structure_is_from": "the Materials Project"}], "energy_above_that_mixture_meV_per_atom": 53}, "structure": {"cell": {"a": 11.978, "b": 4.182, "c": 8.845, "beta": 97.58}, "sites": [["Sr", "2a", 0, 0, 0], ["Sr", "4i", 0.3341, 0, 0.3322], ["Ag", "4i", 0.389, 0, 0.7225], ["Si", "4i", 0.0507, 0, 0.3976], ["Si", "4i", 0.2787, 0, 0.9441]], "relaxed_in": "r²SCAN", "before_relaxation": {"source": "a calculated one from the Alexandria database", "space_group": "C2/m", "cell": {"a": 11.981, "b": 4.225, "c": 8.868, "beta": 97.76}, "sites": [["Sr", "2a", 0, 0, 0], ["Sr", "4i", 0.3344, 0, 0.3304], ["Ag", "4i", 0.3883, 0, 0.7224], ["Si", "4i", 0.0508, 0, 0.3979], ["Si", "4i", 0.2772, 0, 0.9453]]}}, "notes_on_the_results": {"notes": ["No moments survive from a start with parallel spins."]}, "run_times": {"relaxation_and_ground_state": ["The learned potential PET-MAD, first guess at the structure, which DFT may not use (9 atoms): 13 s on 4 vCPUs (Intel Xeon).", "r²SCAN single point, 2 runs (9 atoms): 11 s (162 k-points, light settings) and 16 s (48 k-points, spin-polarised) on 4 vCPUs (AMD EPYC).", "r²SCAN single point, 2 runs (9 atoms): 6 s (162 k-points, spin-polarised, light settings) and 9 s (432 k-points) on 16 vCPUs (AMD EPYC).", "r²SCAN relaxation, 2 runs (9 atoms, 5 steps): 10 s (200 k-points) and 20 s (432 k-points) on 16 vCPUs (AMD EPYC).", "r²SCAN single point with band energies (9 atoms, 225 k-points, bands at 282 k-points): 15 s on 16 vCPUs (AMD EPYC).", "Together these used 19 vCPU-minutes."]}}